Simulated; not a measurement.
{"formula": "Cs2LiFeH6", "space_group": "P-3m1", "property": "electric field gradients and quadrupole couplings", "method": {"name": "r²SCAN", "program": "dft", "known_error": "In our tests on 74 crystals, none a known magnet or with a U, 83 quadrupole couplings lay typically 10% from the measured ones, but small ones can be far off, and in four salts with nearly degenerate d orbitals Fe's Mössbauer splittings were mostly 1.6 to 3 times too large."}, "notes": ["The gradients are for atoms at rest. Vzz is the tensor's principal value of largest size. A coupling is the size of eQVzz/h, for the isotope's tabulated quadrupole moment Q (Stone, IAEA, INDC(NDS)-0833, 2021).", "The gradients are those of the magnetic state, whose order, uneven filling of the orbitals or slight distortion can give a site a gradient or an asymmetry that the structure's symmetry forbids. Where it makes a site's atoms differ, the largest is given. An NQR line leaves out the hyperfine field of that order, which would split it.", "Our tests had no ²H.", "The remaining notes are on the crystal's structure and ground state.", "r²SCAN can choose the wrong magnetic order, or give one to a crystal that really has none."], "caution": "The crystal's structure or ground state is in some doubt; see the notes after the results.", "values": {"sites": {"Cs": {"Vzz_1e21_V_per_m2": 7.67, "asymmetry": 0.13, "isotope": "133Cs", "quadrupole_coupling_size_MHz": 0.636, "highest_NQR_line_MHz": 0.136}, "Li": {"Vzz_1e21_V_per_m2": -0.32, "asymmetry": 0.04, "Vzz_axis": "at 39° to the line to its nearest atom, an H", "isotope": "7Li", "quadrupole_coupling_size_MHz": 0.31, "highest_NQR_line_MHz": 0.155}, "Fe": {"Vzz_1e21_V_per_m2": -12.4, "asymmetry": 0.26}, "H": {"Vzz_1e21_V_per_m2": 0.84, "asymmetry": 0.25, "isotope": "2H", "quadrupole_coupling_size_MHz": 0.058, "highest_NQR_line_MHz": 0.047}}}, "structure": {"cell": {"a": 6.173, "c": 4.833}, "sites": [["Cs", "2d", "1/3", "2/3", 0.2396], ["Li", "1a", 0, 0, 0], ["Fe", "1b", 0, 0, 0.5], ["H", "6i", 0.1211, 0.8789, 0.6992]], "relaxed_in": "r²SCAN", "starting_structure": "a calculated one, made by putting other elements into a structure from the Materials Project or the Crystallography Open Database and relaxing it with the learned potential PET-OMat"}, "ground_state": {"method": "r²SCAN", "program": "dft", "energy_above_hull_meV_per_atom": 0, "magnetic_order": "antiferromagnetic"}, "notes_on_the_results": {"notes": ["The remaining notes are on the crystal's structure and ground state.", "In its magnetic order, a distortion strains the crystal by up to 0.3% and shifts atoms by up to 0.03 Å, which is averaged out in the structure that is given.", "Without a U, the gap in r²SCAN of a compound with moments on an open d shell can be several times too narrow."]}, "run_times": {"this_property": ["r²SCAN single point with electric field gradients (20 atoms, 144 k-points, spin-polarised): 8 s on 16 vCPUs (AMD EPYC)."]}}